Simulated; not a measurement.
{"formula": "MgFe2Cl8", "space_group": "C2/m", "property": "electric field gradients and quadrupole couplings", "method": {"name": "r²SCAN+U+rVV10 (U = 2.5 eV on Fe)", "program": "dft", "known_error": "In our tests on 74 crystals, none a known magnet or with a U, 83 quadrupole couplings lay typically 10% from the measured ones, but small ones can be far off, and in four salts with nearly degenerate d orbitals Fe's Mössbauer splittings were mostly 1.6 to 3 times too large."}, "notes": ["The gradients are for atoms at rest. Vzz is the tensor's principal value of largest size. A coupling is the size of eQVzz/h, for the isotope's tabulated quadrupole moment Q (Stone, IAEA, INDC(NDS)-0833, 2021). A site's number counts its element's sites in the structure's order.", "The gradients are those of the magnetic state, whose order, uneven filling of the orbitals or slight distortion can give a site a gradient or an asymmetry that the structure's symmetry forbids. Where it makes a site's atoms differ, the largest is given. An NQR line leaves out the hyperfine field of that order, which would split it.", "The remaining notes are on the crystal's structure and ground state.", "In our tests on five chlorides and bromides, the gap in r²SCAN with a U was up to 1.5 eV too narrow.", "r²SCAN+U+rVV10 can choose the wrong magnetic order, or give one to a crystal that really has none."], "caution": "Some of these results are doubtful; see the notes after them.", "structure": {"cell": {"a": 12.688, "b": 7.418, "c": 6.013, "beta": 93.76}, "sites": [["Mg", "2a", 0, 0, 0], ["Fe", "4i", 0.1763, 0, 0.6234], ["Cl", "4i", 0.1679, 0, 0.2518], ["Cl", "4i", 0.3402, 0, 0.7367], ["Cl", "8j", 0.0851, 0.2282, 0.7635]], "relaxed_in": "r²SCAN+U+rVV10 (U = 2.5 eV on Fe)", "starting_structure": "a calculated one from the Alexandria database"}, "values": {"sites": {"Mg": {"Vzz_1e21_V_per_m2": 0.43, "asymmetry": 0.63, "isotope": "25Mg", "quadrupole_coupling_size_MHz": 2.05, "highest_NQR_line_MHz": 0.576}, "Fe": {"Vzz_1e21_V_per_m2": -5.01, "asymmetry": 0.69}, "Cl1": {"Vzz_1e21_V_per_m2": 10.9, "asymmetry": 0.34, "Vzz_axis": "towards a neighbouring Fe", "isotope": "35Cl", "quadrupole_coupling_size_MHz": 21.6, "highest_NQR_line_MHz": 11.0}, "Cl2": {"Vzz_1e21_V_per_m2": 9.52, "asymmetry": 0.07, "Vzz_axis": "towards a neighbouring Fe", "isotope": "35Cl", "quadrupole_coupling_size_MHz": 18.8, "highest_NQR_line_MHz": 9.41}, "Cl3": {"Vzz_1e21_V_per_m2": 8.69, "asymmetry": 0.94, "Vzz_axis": "towards a neighbouring Fe", "isotope": "35Cl", "quadrupole_coupling_size_MHz": 17.2, "highest_NQR_line_MHz": 9.78}}}, "ground_state": {"method": "r²SCAN+U+rVV10", "program": "dft", "energy_above_hull_meV_per_atom": 62, "magnetic_order": "antiferromagnetic"}, "notes_on_the_results": {"notes": ["By Löwdin's projections, Cl1's p orbital along the axis of Vzz holds 1.76 electrons, and the two across it 1.92 each on average; Cl2's p orbital along the axis of Vzz holds 1.72 electrons, and the two across it 1.88 each on average; Cl3's p orbital along the axis of Vzz holds 1.76 electrons, and the two across it 1.90 each on average. These counts move charge from anions to cations, so they compare only between sites with like neighbours, and to about 0.03 electron. In our tests an imbalance of under 0.2 electron followed the gradient poorly.", "Where the asymmetry is near 1, Vzz's sign and axis say little.", "The remaining notes are on the crystal's structure and ground state.", "The crystal's relaxation moved far from the starting structure."]}, "run_times": {"this_property": ["r²SCAN+U+rVV10 single point with electric field gradients (22 atoms, 72 k-points, spin-polarised): 29 s on 16 vCPUs (AMD EPYC).", "r²SCAN+U+rVV10 single point (22 atoms, 72 k-points, spin-polarised): 77 s on 16 vCPUs (Intel Xeon).", "Together these used 28 vCPU-minutes."]}}